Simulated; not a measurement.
{"formula": "Er2H2IBr3", "space_group": "P3m1", "property": "relaxed structure and formation energy", "method": {"name": "r²SCAN+rVV10", "program": "our DFT code", "known_error": "On layered crystals in our tests, it missed measured formation enthalpies by 0.08 eV per atom and volumes by 1.9% on average. Its competing phases and elements may have used any of our builds. Put on one zero, their energies agreed within 0.13 meV per atom in nine of ten, but about one magnetic run in fifty ended in another state."}, "notes": ["A learned potential took the relaxation's first steps, and DFT finished it. No distortion of lower symmetry was looked for, except any that an order of spins or orbitals brings, so the crystal may be unstable against one.", "The values with spin–orbit coupling rest on a further run, with no atom moved. All the others leave it out. In our tests on six compounds, our DFT code and VASP differed by 0.01 eV per atom on average in the coupling's effect on the formation energy.", "The hull is built from a list of measured and predicted phases of these elements, in the same method. Most of those were relaxed by a learned potential and then loosely by DFT, which in a few left the potential's cell as it was.", "The formation energy leaves out zero-point energy, which matters with so much hydrogen.", "A label such as Er1 counts that element's sites, in the structure's order.", "Our list of phases has no other structure of this formula, so none was compared.", "Er is calculated as trivalent, with its 4f electrons held in the core, so their moment and levels are left out. Its PAW file is pslibrary's, regenerated with an added f projector that was set by agreement with VASP.", "Holding 4f in the core leaves false steps in formation energy from one lanthanide to the next. The energy above the hull mostly cancels these steps. A frozen 4f shell overstates the lanthanides' contraction. In our r²SCAN tests against measured cells, insulators' volumes were typically 2% too large with Pr or Nd and 1 to 2% too small with Dy to Tm, against 0.5% too large with Y, La or Lu.", "The gap in r²SCAN+rVV10 is usually too narrow, but the 4f levels that are left out, above all Pr's and Tb's, can really lie inside a wide gap, and make the real one narrower still.", "With spin–orbit coupling a gap in r²SCAN+rVV10 is usually too narrow, so it needn't be nearer the real one than the gap without.", "Its values with spin–orbit coupling are our DFT code's without it, plus the changes that VASP finds in r²SCAN, since our DFT code can't add it with our PAW files that hold 4f electrons in the core."], "values": {"formation_energy_eV_per_atom": -1.65, "energy_above_hull_meV_per_atom": 7, "band_gap_eV": 3.6, "gap_is_direct": false, "least_direct_gap_eV": 3.62, "density_g_per_cm3": 6.5, "volume_Å3_per_atom": 22.47, "magnetic_order_without_4f_moments": "none", "formation_energy_with_spin_orbit_eV_per_atom": -1.64, "band_gap_with_spin_orbit_eV": 3.27, "least_direct_gap_with_spin_orbit_eV": 3.28, "dimensions_of_bonding": 2, "is_polar": true, "nearest_neighbours_Å": {"Er–H": 2.2, "Er–Br": 2.89, "H–Br": 2.89, "H–I": 3.04}, "neighbours": {"Er1": "3 H at 2.20 Å, 3 Br at 2.89 Å and 3 I at 3.07 Å [ErH₃Br₃I₃ tricapped trigonal prism]", "Er2": "3 H at 2.20 Å and 6 Br at 2.89 Å", "H1 and H2": "3 Er at 2.20 Å", "I": "3 H at 3.04 Å and 3 Er at 3.07 Å", "Br1 and Br2": "3 Er at 2.89 Å", "Br3": "3 H at 2.89 Å and 3 Er at 2.89 Å"}, "shortest_distances_of_other_pairs_Å": {"Er–Er": 3.81}, "lowest_mixture_of_other_formulas": [{"formula": "ErHBr2", "space_group": "P6_3/mmc", "share_of_atoms": 0.75, "formation_energy_eV_per_atom": -1.753, "structure_is_by_analogy": true}, {"formula": "ErHI2", "space_group": "P6_3/mmc", "share_of_atoms": 0.25, "formation_energy_eV_per_atom": -1.371, "structure_is_from": "OQMD"}], "energy_above_that_mixture_meV_per_atom": 7}, "structure": {"cell": {"a": 3.808, "c": 14.313}, "sites": [["Er", "1a", 0, 0, 0], ["Er", "1a", 0, 0, 0.4836], ["H", "1b", "1/3", "2/3", 0.4838], ["H", "1c", "2/3", "1/3", 0.9975], ["I", "1b", "1/3", "2/3", 0.8508], ["Br", "1b", "1/3", "2/3", 0.1307], ["Br", "1c", "2/3", "1/3", 0.3524], ["Br", "1c", "2/3", "1/3", 0.6151]], "relaxed_in": "r²SCAN+rVV10", "before_relaxation": {"source": "a calculated one from the Open Quantum Materials Database", "space_group": "P3m1", "cell": {"a": 3.84, "c": 15.185}, "sites": [["Er", "1a", 0, 0, 0], ["Er", "1a", 0, 0, 0.494], ["H", "1b", "1/3", "2/3", 0.4948], ["H", "1c", "2/3", "1/3", 0.997], ["I", "1b", "1/3", "2/3", 0.8596], ["Br", "1b", "1/3", "2/3", 0.1245], ["Br", "1c", "2/3", "1/3", 0.3702], ["Br", "1c", "2/3", "1/3", 0.6194]]}}, "notes_on_the_results": {"notes": ["Through its 3 H, 3 I and 3 Br, Er1 shares faces with 6 Er. Through its 3 H and 6 Br, Er2 shares faces with 6 Er.", "The strongest bonds, judged by their lengths, form layers, and the shortest contact between those is Br–Br at 3.86 Å.", "The formation energy is relative to hcp Er (taken without spin, though weak 5d moments would lower that metal by about 20 meV per atom in r²SCAN with 4f frozen), H₂ molecules, solid I₂ and solid Br₂.", "No moments survive from a start with parallel spins.", "The band gap is indirect, from Γ to a point near k = (0.18, 0, 0). The least direct gap lies at Γ. Here k is in the reciprocal axes of the conventional cell.", "In VASP's r²SCAN, the gap with spin–orbit coupling is 3.29 eV, against 3.62 eV without it. Its band edges weren't searched for again with spin–orbit coupling, so its gap with that may be too wide."]}, "run_times": {"relaxation_and_ground_state": ["The learned potential PET-OMat, first guess at the structure, which DFT may not use (8 atoms): 11 s on 4 vCPUs (Intel Xeon).", "Our DFT code, r²SCAN+rVV10 single point (8 atoms, 72 k-points, spin-polarised): 12 s on 4 vCPUs (Intel Xeon).", "Our DFT code, r²SCAN+rVV10 relaxation, 2 runs (8 atoms, 72 k-points): 13 s (2 steps) and 19 s (7 steps) on 4 vCPUs (Intel Xeon).", "Our DFT code, r²SCAN+rVV10 relaxation (8 atoms, 300 k-points, 4 steps): 14 s on 16 vCPUs (Intel Xeon).", "Our DFT code, r²SCAN+rVV10 single point with band energies, 2 runs (8 atoms, 72 k-points): 8 s (bands at 19 k-points) and 51 s (bands at 74 k-points) on 4 vCPUs (Intel Xeon)."]}}